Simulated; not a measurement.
{"formula": "LaOF", "space_group": "R-3m", "property": "electronic permittivity and Born charges", "method": {"name": "HSE06 perturbation theory, with the ions held, on the structure from r²SCAN", "program": "dft", "known_error": "In our tests of HSE06 on 19 crystals without moments, the electronic permittivity was typically 2% from the measured one, and at worst 35% too low."}, "notes": ["The indices and the reflectance, at normal incidence, hold well below the gap and above the vibrations, and the polarisability is by Clausius and Mossotti's relation. A single permittivity is a mean over directions, and the single index and the reflectance follow from the mean electronic permittivity. The principal indices are listed lowest first, and the birefringence is their spread.", "Tensors have x along a and y in the plane of a and b, and a Born tensor is that of the atom at its site's listed position, with a row for each direction of the field.", "The structure's stability wasn't tested in HSE06.", "The remaining notes are on the crystal's structure and ground state.", "The gap in r²SCAN is typically 20 to 30% too narrow, by our tests."], "structure": {"cell": {"a": 4.049, "c": 20.224}, "sites": [["La", "6c", 0, 0, 0.2419], ["O", "6c", 0, 0, 0.1228], ["F", "6c", 0, 0, 0.3706]], "relaxed_in": "r²SCAN", "starting_structure": "a calculated one from the Materials Project"}, "values": {"electronic_permittivity": 3.22, "refractive_index": 1.8, "principal_refractive_indices": [1.753, 1.817, 1.817], "birefringence": 0.064, "reflectance_below_the_gap": 0.081, "electronic_polarisability_Å3_per_formula_unit": 4.86, "electronic_permittivity_tensor": [[3.3, 0, 0], [0, 3.3, 0], [0, 0, 3.07]], "born_charges_e": [{"site": "La", "mean": 3.91, "tensor": [[4.01, 0, 0], [0, 4.01, 0], [0, 0, 3.72]]}, {"site": "O", "mean": -2.41, "tensor": [[-2.63, 0, 0], [0, -2.63, 0], [0, 0, -1.99]]}, {"site": "F", "mean": -1.5, "tensor": [[-1.38, 0, 0], [0, -1.38, 0], [0, 0, -1.73]]}]}, "ground_state": {"method": "r²SCAN", "program": "dft", "energy_above_hull_meV_per_atom": 0, "magnetic_order": "none"}, "run_times": {"this_property": ["HSE06 single point (6 atoms, 36 k-points): 6 s on 16 vCPUs (AMD EPYC).", "HSE06 DFPT permittivity and Born charges with their ground state (6 atoms, 36 k-points, further k-points of its own for the field's response): 17 s on 16 vCPUs (AMD EPYC).", "Together these used 6.1 vCPU-minutes."]}}